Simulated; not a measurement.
{"formula": "Ba3Ta2O8", "space_group": "R-3m", "property": "Seebeck coefficient against doping and temperature", "of": {"carriers": "electrons"}, "method": {"name": "Boltzmann equation at a constant relaxation time, on r²SCAN's bands with spin–orbit coupling", "program": "The DFT code and BoltzTraP2 26.3.1", "known_error": "In our only tests with gaps over 1 eV in r²SCAN, on three oxides and TiCoSb, whose gaps reach 2.2 eV, it fell short of all 14 measured coefficients, typically by a third."}, "notes": ["BoltzTraP2 interpolated the bands from 85 k-points that symmetry leaves distinct, and misses further points near the edges by about 2 meV.", "Each mass is that of one parabolic band with as many electrons and the same conductivity or Seebeck coefficient.", "The values without an axis are for grains of all orientations side by side.", "While one sign of carrier conducts, the coefficient depends on how the relaxation time changes with energy, and not on its length. The second set of values has scattering in proportion to the density of states, which in doped crystals missed measurements by more, nearly always falling short, and sometimes had the wrong sign.", "Doping only moves the Fermi level in the static crystal's bands, which is crude at 10²¹ per cm³. Phonon drag and polarons are left out, and whether the crystal can be so doped or so heated isn't calculated.", "The remaining notes are on the crystal's structure and ground state.", "In a wide-gap oxide of Ti, V, Nb, Ta, Mo or W, the gap in r²SCAN is typically 0 to 15% below the measured edge of absorption, by our tests."], "caution": "Some of these results are doubtful; see the notes after them.", "values": {"net_doping_per_cm3": [1e+18, 1e+19, 1e+20, 1e+21], "seebeck_coefficient_microvolt_per_K": {"300 K": [-392, -202, -63, null], "600 K": [-482, -287, -116, null], "900 K": [-538, -341, -160, -79]}, "seebeck_coefficient_with_scattering_by_density_of_states_microvolt_per_K": {"300 K": [-342, -159, -38, null], "600 K": [-431, -238, -75, null], "900 K": [-482, -286, -106, 40]}, "seebeck_coefficient_by_axis_microvolt_per_K": {"a": {"300 K": [-392, -202, -64, null], "600 K": [-482, -287, -116, null], "900 K": [-538, -341, -160, -75]}, "c": {"300 K": [-391, -202, -62, null], "600 K": [-481, -286, -115, null], "900 K": [-538, -341, -162, -89]}}, "conductivity_over_relaxation_time_1e18_per_ohm_m_s": {"300 K": [0.062, 0.61, 5.7, null], "600 K": [0.059, 0.59, 5.6, null], "900 K": [0.055, 0.55, 5.2, 28]}, "conductivity_over_relaxation_time_by_axis_1e18_per_ohm_m_s": {"a": {"300 K": [0.07, 0.7, 6.5, null], "600 K": [0.067, 0.67, 6.3, null], "900 K": [0.063, 0.63, 5.9, 31]}, "c": {"300 K": [0.045, 0.45, 4.1, null], "600 K": [0.043, 0.43, 4.0, null], "900 K": [0.04, 0.4, 3.7, 22]}}, "fermi_level_above_the_conduction_band_bottom_eV": {"300 K": [-0.05, 0.02, 0.16, null], "600 K": [-0.16, -0.03, 0.15, null], "900 K": [-0.29, -0.11, 0.12, 0.48]}, "conductivity_mass_in_electron_masses": {"300 K": [0.46, 0.46, 0.49, null], "600 K": [0.48, 0.48, 0.51, null], "900 K": [0.51, 0.51, 0.55, 1.0]}, "seebeck_mass_in_electron_masses": {"300 K": [0.45, 0.45, 0.46, null], "600 K": [0.46, 0.46, 0.46, null], "900 K": [0.47, 0.47, 0.48, 0.91]}, "highest_power_factor_over_relaxation_time_1e10_W_per_m_K2_s": {"300 K": 2.8, "600 K": 7.6, "900 K": 17}, "doping_at_that_power_factor_per_cm3": {"300 K": 3e+19, "600 K": 7e+19, "900 K": 1e+21}, "seebeck_coefficient_at_that_power_factor_microvolt_per_K": {"300 K": -131, "600 K": -140, "900 K": -79}, "with_a_coefficient_of_at_least_100_microvolt_per_K": {"highest_power_factor_over_relaxation_time_1e10_W_per_m_K2_s": {"900 K": 13}, "doping_at_that_power_factor_per_cm3": {"900 K": 1e+20}, "seebeck_coefficient_at_that_power_factor_microvolt_per_K": {"900 K": -140}}, "gap_of_these_bands_eV": 5.21}, "structure": {"cell": {"a": 6.073, "c": 21.344}, "sites": [["Ba", "3a", 0, 0, 0], ["Ba", "6c", 0, 0, 0.199], ["Ta", "6c", 0, 0, 0.4055], ["O", "6c", 0, 0, 0.3193], ["O", "18h", 0.1662, 0.8338, 0.5656]], "relaxed_in": "r²SCAN", "starting_structure": "a calculated one, made by putting other elements into a structure from the Materials Project or the Crystallography Open Database and relaxing it with the learned potential PET-OMat"}, "ground_state": {"method": "r²SCAN", "program": "dft", "energy_above_hull_meV_per_atom": 51, "magnetic_order": "none"}, "notes_on_the_results": {"notes": ["The bands have a gap of 5.21 eV, against a gap of 5.22 eV without spin–orbit coupling.", "Within 0.3 eV of their bottom, the conduction bands have minima at Γ (one valley).", "A null Seebeck coefficient at one doping is where the Fermi level would lie over 0.5 eV beyond the gap, which wasn't calculated.", "The highest power factor is sought among the dopings of 10¹⁷ to 10²¹ per cm³ that give the coefficient the carriers' own sign, and leave the Fermi level within 0.5 eV of the gap. At 900 K it is still rising at one of those limits. At 900 K its coefficient is under 100 μV/K in size, so the carriers' own conduction of heat would leave a poor thermoelectric."]}, "run_times": {"this_property": ["r²SCAN+SOC single point with band energies, 3 runs (13 atoms, 50 k-points): from 10 s (bands at 22 k-points) to 25 s (bands at 75 k-points) on 16 vCPUs (AMD EPYC), summing to 47 s.", "BoltzTraP2, band interpolation and Boltzmann transport (13 atoms, 16 bands, 85 irreducible k-points): 7 s on 4 vCPUs (AMD EPYC).", "BoltzTraP2, band interpolation and search for valleys (13 atoms, 16 bands, 85 irreducible k-points): 3 s on 4 vCPUs (AMD EPYC).", "Together these used 13 vCPU-minutes."]}}